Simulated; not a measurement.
{"formula": "Ca2CdBiSb", "space_group": "Cmc2_1", "property": "spin–orbit splittings at the band edges", "method": {"name": "r²SCAN with spin–orbit coupling", "program": "dft", "known_error": "In our tests on 11 semiconductors with no atom heavier than tellurium, r²SCAN's split-off energies were typically 5% under the measured ones (in Carrier and Wei, arXiv:cond-mat/0403409), while its gaps are usually too narrow, and its spin splittings have had only one test against measurement (Sakano et al., arXiv:1205.3005)."}, "notes": ["The bands, and so the gap, were made self-consistent with spin–orbit coupling, with no atom moved.", "The ground state's gap with the coupling is from another run, whose band edges were sought in another way.", "Coordinates of k are in the reciprocal axes of the conventional cell.", "The remaining notes are on the crystal's structure and ground state.", "Without spin–orbit coupling, the gap in r²SCAN+rVV10 of a compound of Pb, Bi or Po can be far wider than the real one, as it is in PbTe and Bi₂Te₃.", "With spin–orbit coupling a gap in r²SCAN+rVV10 is usually too narrow, so it needn't be nearer the real one than the gap without."], "caution": "Some of these results are doubtful; see the notes after them.", "values": {"r²SCAN_gap_without_the_coupling_eV": 0.42, "r²SCAN_gap_with_the_coupling_eV": 0.05, "valence_top_at": "near k = (0.02, 0.01, 0)", "conduction_bottom_at": "zone-boundary point k = (0, 1, 0)", "valence_spin_splitting_meV": 72, "valence_spin_splitting_coefficient_α_eV_Å": 1.9, "conduction_spin_splitting_meV": 0, "conduction_spin_splitting_coefficient_α_eV_Å": 0.2}, "structure": {"cell": {"a": 4.665, "b": 17.66, "c": 7.269}, "sites": [["Ca", "4a", 0, 0.0205, 0], ["Ca", "4a", 0, 0.1947, 0.3045], ["Cd", "4a", 0, 0.4025, 0.1709], ["Bi", "4a", 0, 0.1799, 0.7941], ["Sb", "4a", 0, 0.4335, 0.7787]], "relaxed_in": "r²SCAN+rVV10", "starting_structure": "a calculated one from the Open Quantum Materials Database"}, "ground_state": {"method": "r²SCAN+rVV10", "program": "dft", "energy_above_hull_meV_per_atom": 0, "magnetic_order": "none"}, "notes_on_the_results": {"notes": ["In so narrow a gap the coupling may have inverted the bands, which this calculation doesn't check.", "r²SCAN's gap with the coupling, 0.05 eV, is well under HSE06's with spin–orbit coupling, 0.15, which can make the spin splittings many times too large.", "Without the coupling, the valence edge at Γ has three levels within 267 meV. With it, the second pair of levels there lies 146 meV lower than the first, and the third 1.35 eV lower. The closest fit to one threefold level has a split-off energy of 1.26 eV. That doesn't count as a value, since the coupling may have carried them past the other edge.", "Without the coupling, the conduction edge isn't a threefold level that lies clear of the other bands, so it gets no split-off energy.", "Spins at the valence edge: the band's two branches lie 72 meV apart. The edge lies 0.024 Å⁻¹ from Γ, where time reversal makes them meet, and 27 meV higher than the band there. Near Γ they part by 2αk, with a linear coefficient α of 1.91 eV Å along [1 0 0], 0.80 along [0 1 0], and next to nothing at right angles to both. The spins keep mostly to one axis, along [0 1 0]. Their component along it makes up 95% of their squared length, with each direction of k weighted by its splitting squared. But the spin–orbit field that splits the branches keeps less to one axis than the spins do, since they follow it more fully along some axes than along others. The field's share, which is the largest α² over the sum of α² along α's three principal axes, is 85%, and counts as the overall share. Rashba's pattern makes up 72% of the spins' squared length, with the same weights.", "Spins at the conduction edge: the band's two branches lie within 1 meV of each other. Near the zone-boundary point k = (0, 1, 0) they part by 2αk, with a linear coefficient α of 0.20 eV Å along [1 0 0] and next to nothing across it. The spins keep mostly to one axis, along [0 1 0]. Their component along it makes up 98% of their squared length, with each direction of k weighted by its splitting squared. Rashba's pattern makes up 36% of the spins' squared length, with the same weights."]}, "run_times": {"this_property": ["r²SCAN single point, 2 runs (10 atoms): 20 s (36 k-points) and 28 s (160 k-points) on 4 vCPUs (Intel Xeon).", "r²SCAN single point with band energies (10 atoms, 120 k-points, bands at 102 k-points): 23 s on 16 vCPUs (Intel Xeon).", "r²SCAN single point with band energies (10 atoms, 120 k-points, bands at 15 k-points): 31 s on 4 vCPUs (Intel Xeon).", "r²SCAN+SOC single point with band energies (10 atoms, 48 k-points, with a search for the band edges over many further k-points): 35 s on 16 vCPUs (AMD EPYC).", "Together these used 21 vCPU-minutes."]}}